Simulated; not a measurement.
{"material": "β-Al₁.₂₅In₀.₂₅Ga₀.₅O₃/β-In₀.₂₅Ga₁.₇₅O₃ on β-AlIn₀.₂₅Ga₀.₇₅O₃(−201)", "family": "junctions of β-Ga₂O₃'s alloys", "design": {"substrate": "beta-AlIn0.25Ga0.75O3", "face": "-201", "first": "beta-Al1.25In0.25Ga0.5O3", "second": "beta-In0.25Ga1.75O3"}, "junction": "β-Al₁.₂₅In₀.₂₅Ga₀.₅O₃/β-In₀.₂₅Ga₁.₇₅O₃ on β-AlIn₀.₂₅Ga₀.₇₅O₃(−201)", "structure": "β-gallia", "substrate": "β-AlIn₀.₂₅Ga₀.₇₅O₃", "face": "(−201)", "method": {"program": "dft", "version": "0.2.0 for most permittivities and relaxations of superlattices", "settings": "PAW at 520 eV. Each layer is relaxed in r²SCAN as a strained bulk crystal. Its band edges are those of a dielectric-dependent hybrid, which is PBE0 with its share of exact exchange set once to the inverse of the layer's electronic permittivity in r²SCAN. r²SCAN adds the shifts from a finer k-mesh and from spin–orbit coupling. The potentials at the atoms of an r²SCAN superlattice line up the two layers, whose middles are held while the interfaces relax, and the barriers are the mean of its two interfaces'."}, "check_against_measurements": {"summary": "The barrier for electrons was compared with 10 measured junctions of β-(Al,Ga)₂O₃ on β-Ga₂O₃ (Bhuiyan et al., 2020, 2021 and 2023; Wakabayashi et al., 2018), each a valence offset from photoemission plus measured gaps, with up to 52% Al, which was rounded to eighths. Its mean error was 0.07 eV in a value and 0.12 eV in a change between two junctions, but nine of the ten come from one laboratory and are uncertain by 0.15 to 0.2 eV, and four are on (100), which isn't offered here since its calculated value depends by up to 0.2 eV on where the alloy's cell is cut. The barrier for holes, on which the type of alignment rests, failed its check, and the face's effect, alloys with In or more Al, other substrates and the gaps are unchecked.", "properties": {"barrier for electrons": {"bar": "met", "least_change_taken_as_resolved": "0.2 eV"}}, "failed": {"barrier for holes": "an error in a change of 0.133 eV, against a bar of 0.06 and 0.125 for predicting no change"}}, "warnings": "An alloy is one small ordered cell, the interfaces are undoped, and the atoms don't vibrate. Whether a layer could be grown, or would relax its strain, separate or take another structure, is untested.", "definitions": "The barrier for electrons is the second layer's conduction edge less the first's, and that for holes is the first's valence edge less the second's. Of the four methods, the last is the result, and the only one that the check against measurements speaks of. The substrate only sets the lattice in the plane. Strain is positive under tension, against a lattice that in an alloy is interpolated linearly between calculated ones.", "barriers_from_the_first_layer_into_the_second_eV": {"r²SCAN": {"electrons": -0.728, "holes": -0.001}, "HSE06": {"electrons": -0.658, "holes": -0.025}, "dielectric-dependent hybrid": {"electrons": -0.796, "holes": -0.287}, "that hybrid with spin–orbit coupling": {"electrons": -0.797, "holes": -0.287}}, "calculated_alignment": "straddling (type I)", "layers": [{"material": "β-Al₁.₂₅In₀.₂₅Ga₀.₅O₃", "is_an_ordered_model_of_an_alloy": true, "strains_along_the_cell_vectors_in_the_plane_percent": [0.47, 0.53], "principal_strains_in_the_plane_percent": [0.47, 0.53], "strain_along_the_growth_percent": -0.36, "mean_bonds_A": {"In–O": 2.13, "Al–O": 1.955, "Al–O in tetrahedra": 1.784, "Ga–O in tetrahedra": 1.839}, "electronic_permittivity_r2scan": 3.31, "share_of_exact_exchange": 0.302, "orbitals_of_the_edges_r2scan": {"valence": {"O 2p": 0.978, "Al 3p": 0.013}, "conduction": {"O 2s": 0.278, "O 2p": 0.114, "In 5s": 0.178, "In 5p": 0.006, "Al 3s": 0.155, "Al 3p": 0.015, "Ga 4s": 0.25}}, "gap_eV": {"r²SCAN": 3.615, "HSE06": 4.711, "dielectric-dependent hybrid": 5.982, "that hybrid with spin–orbit coupling": 5.983}, "structure_before_relaxing_A": {"symbols": ["O", "O", "O", "O", "O", "O", "O", "O", "O", "O", "O", "O", "In", "Al", "Al", "Al", "Al", "Ga", "Al", "Ga"], "cell": [[14.720552, 0.0, 0.0], [0.0, 3.021, 0.0], [3.381866, 0.0, 4.620275]], "positions": [[3.28052, 0.0, 1.0026], [10.640796, 1.5105, 1.0026], [13.035671, 0.0, 1.01646], [5.675395, 1.5105, 1.01646], [8.197588, 0.0, 1.224373], [15.557864, 1.5105, 1.224373], [9.90483, 0.0, 3.395902], [2.544554, 1.5105, 3.395902], [5.066746, 0.0, 3.603814], [12.427022, 1.5105, 3.603814], [14.821897, 0.0, 3.617675], [7.461621, 1.5105, 3.617675], [5.025279, 0.0, 0.027722], [12.385555, 1.5105, 0.027722], [13.077139, 0.0, 4.592553], [5.716863, 1.5105, 4.592553], [14.697721, 0.0, 1.778806], [7.337445, 1.5105, 1.778806], [3.404697, 0.0, 2.841469], [10.764973, 1.5105, 2.841469]]}, "structure_after_relaxing_A": {"symbols": ["O", "O", "O", "O", "O", "O", "O", "O", "O", "O", "O", "O", "In", "Al", "Al", "Al", "Al", "Ga", "Al", "Ga"], "cell": [[14.720552, 0.0, 0.0], [0.0, 3.021, 0.0], [3.437389, 0.0, 4.617549]], "positions": [[3.072542, -0.0, 1.087414], [10.769565, 1.5105, 0.923647], [13.087598, 0.0, 0.946589], [5.767176, 1.5105, 1.179549], [8.387853, 0.0, 1.190842], [15.444415, 1.5105, 1.254559], [10.125001, 0.0, 3.338532], [2.54362, 1.5105, 3.392052], [4.883294, -0.0, 3.718049], [12.607235, 1.5105, 3.640515], [14.891446, 0.0, 3.569962], [7.282035, 1.5105, 3.58746], [4.984601, -0.0, 0.008974], [12.422214, 1.5105, -0.034801], [13.267483, 0.0, 4.582674], [5.572647, 1.5105, 4.636498], [14.672737, -0.0, 1.765137], [7.480514, 1.5105, 1.734268], [3.317704, -0.0, 2.879002], [10.999732, 1.5105, 2.774567]]}}, {"material": "β-In₀.₂₅Ga₁.₇₅O₃", "is_an_ordered_model_of_an_alloy": true, "strains_along_the_cell_vectors_in_the_plane_percent": [-1.83, -2.11], "principal_strains_in_the_plane_percent": [-2.11, -1.83], "strain_along_the_growth_percent": 1.75, "mean_bonds_A": {"In–O": 2.129, "Ga–O": 1.995, "Ga–O in tetrahedra": 1.839}, "electronic_permittivity_r2scan": 3.79, "share_of_exact_exchange": 0.264, "orbitals_of_the_edges_r2scan": {"valence": {"O 2p": 0.982, "Ga 3d": 0.007}, "conduction": {"O 2s": 0.312, "O 2p": 0.015, "In 5s": 0.106, "Ga 4s": 0.548, "Ga 4p": 0.016}}, "gap_eV": {"r²SCAN": 2.886, "HSE06": 4.029, "dielectric-dependent hybrid": 4.899, "that hybrid with spin–orbit coupling": 4.899}, "structure_before_relaxing_A": {"symbols": ["O", "O", "O", "O", "O", "O", "O", "O", "O", "O", "O", "O", "In", "Ga", "Ga", "Ga", "Ga", "Ga", "Ga", "Ga"], "cell": [[14.720552, 0.0, 0.0], [0.0, 3.021, 0.0], [3.50293, 0.0, 4.78655]], "positions": [[3.306791, 0.0, 1.038681], [10.667067, 1.5105, 1.038681], [13.062305, 0.0, 1.053041], [5.702029, 1.5105, 1.053041], [8.22967, 0.0, 1.268436], [15.589946, 1.5105, 1.268436], [9.993812, 0.0, 3.518114], [2.633536, 1.5105, 3.518114], [5.161176, 0.0, 3.733509], [12.521452, 1.5105, 3.733509], [14.916691, 0.0, 3.747869], [7.556415, 1.5105, 3.747869], [5.026005, 0.0, 0.028719], [12.386281, 1.5105, 0.028719], [13.197477, 0.0, 4.757831], [5.837201, 1.5105, 4.757831], [14.74433, 0.0, 1.842822], [7.384054, 1.5105, 1.842822], [3.479152, 0.0, 2.943728], [10.839428, 1.5105, 2.943728]]}, "structure_after_relaxing_A": {"symbols": ["O", "O", "O", "O", "O", "O", "O", "O", "O", "O", "O", "O", "In", "Ga", "Ga", "Ga", "Ga", "Ga", "Ga", "Ga"], "cell": [[14.720552, 0.0, 0.0], [0.0, 3.021, 0.0], [3.426016, 0.0, 4.812536]], "positions": [[3.157039, 0.0, 1.080405], [10.677389, 1.5105, 0.99176], [13.01222, 0.0, 1.06795], [5.733469, 1.5105, 1.258421], [8.264708, -0.0, 1.254419], [15.490986, 1.5105, 1.300296], [10.0936, 0.0, 3.428995], [2.549124, 1.5105, 3.544981], [4.99775, 0.0, 3.816506], [12.534636, 1.5105, 3.735483], [14.873644, -0.0, 3.763524], [7.401053, 1.5105, 3.731157], [5.070014, -0.0, 0.002794], [12.40539, 1.5105, -0.013709], [13.150856, 0.0, 4.784936], [5.636941, 1.5105, 4.82507], [14.655174, 0.0, 1.90291], [7.428577, 1.5105, 1.882664], [3.387901, 0.0, 2.934029], [10.945211, 1.5105, 2.832767]]}}], "superlattice": {"thicknesses_A": {"β-Al₁.₂₅In₀.₂₅Ga₀.₅O₃": 13.9, "β-In₀.₂₅Ga₁.₇₅O₃": 14.4}, "atoms_held": [1, 4, 7, 10, 13, 16, 19, 22, 25, 28, 31, 34, 37, 40, 43, 46, 49, 52, 55, 58, 61, 64, 67, 70, 73, 76, 79, 82, 85, 88, 91, 94, 97, 100, 103, 106, 109, 112, 115, 118], "structure_before_relaxing_A": {"symbols": ["O", "O", "O", "O", "O", "O", "O", "O", "O", "O", "O", "O", "O", "O", "O", "O", "O", "O", "O", "O", "O", "O", "O", "O", "O", "O", "O", "O", "O", "O", "O", "O", "O", "O", "O", "O", "In", "In", "In", "Al", "Al", "Al", "Al", "Al", "Al", "Al", "Al", "Al", "Al", "Al", "Al", "Ga", "Ga", "Ga", "Al", "Al", "Al", "Ga", "Ga", "Ga", "O", "O", "O", "O", "O", "O", "O", "O", "O", "O", "O", "O", "O", "O", "O", "O", "O", "O", "O", "O", "O", "O", "O", "O", "O", "O", "O", "O", "O", "O", "O", "O", "O", "O", "O", "O", "In", "In", "In", "Ga", "Ga", "Ga", "Ga", "Ga", "Ga", "Ga", "Ga", "Ga", "Ga", "Ga", "Ga", "Ga", "Ga", "Ga", "Ga", "Ga", "Ga", "Ga", "Ga", "Ga"], "cell": [[14.720552, 0.0, 0.0], [0.0, 3.021, 0.0], [5.869663, 0.0, 28.290255]], "positions": [[3.072542, 0.0, 1.087414], [6.509931, 0.0, 5.704963], [9.94732, 0.0, 10.322512], [10.769565, 1.5105, 0.923647], [14.206954, 1.5105, 5.541196], [2.923791, 1.5105, 10.158745], [13.087598, 0.0, 0.946589], [1.804435, 0.0, 5.564138], [5.241824, 0.0, 10.181687], [5.767176, 1.5105, 1.179549], [9.204565, 1.5105, 5.797098], [12.641954, 1.5105, 10.414647], [8.387853, 0.0, 1.190842], [11.825242, 0.0, 5.808391], [15.262631, 0.0, 10.42594], [0.723863, 1.5105, 1.254559], [4.161252, 1.5105, 5.872108], [7.598641, 1.5105, 10.489657], [10.125001, 0.0, 3.338532], [13.56239, 0.0, 7.956081], [16.999779, 0.0, 12.57363], [2.54362, 1.5105, 3.392052], [5.981009, 1.5105, 8.009601], [9.418398, 1.5105, 12.62715], [4.883294, 0.0, 3.718049], [8.320683, 0.0, 8.335598], [11.758072, 0.0, 12.953147], [12.607235, 1.5105, 3.640515], [16.044624, 1.5105, 8.258064], [4.761461, 1.5105, 12.875613], [14.891446, 0.0, 3.569962], [3.608283, 0.0, 8.187511], [7.045672, 0.0, 12.80506], [7.282035, 1.5105, 3.58746], [10.719424, 1.5105, 8.205009], [14.156813, 1.5105, 12.822558], [4.984601, 0.0, 0.008974], [8.42199, 0.0, 4.626523], [11.859379, 0.0, 9.244072], [18.291877, 1.5105, 28.255454], [1.139051, 1.5105, 4.582748], [4.57644, 1.5105, 9.200297], [13.267483, 0.0, 4.582674], [1.98432, 0.0, 9.200223], [5.421709, 0.0, 13.817772], [5.572647, 1.5105, 4.636498], [9.010036, 1.5105, 9.254047], [12.447425, 1.5105, 13.871596], [14.672737, 0.0, 1.765137], [3.389574, 0.0, 6.382686], [6.826963, 0.0, 11.000235], [7.480514, 1.5105, 1.734268], [10.917903, 1.5105, 6.351817], [14.355292, 1.5105, 10.969366], [3.317704, 0.0, 2.879002], [6.755093, 0.0, 7.496551], [10.192482, 0.0, 12.1141], [10.999732, 1.5105, 2.774567], [14.437121, 1.5105, 7.392116], [3.153958, 1.5105, 12.009665], [13.469206, 0.0, 14.933052], [16.895222, 0.0, 19.745588], [5.600686, 0.0, 24.558124], [6.269004, 1.5105, 14.844407], [9.69502, 1.5105, 19.656943], [13.121036, 1.5105, 24.469479], [8.603835, 0.0, 14.920597], [12.029851, 0.0, 19.733133], [15.455867, 0.0, 24.545669], [16.045636, 1.5105, 15.111068], [4.7511, 1.5105, 19.923604], [8.177116, 1.5105, 24.73614], [3.856323, 0.0, 15.107066], [7.282339, 0.0, 19.919602], [10.708355, 0.0, 24.732138], [11.082601, 1.5105, 15.152943], [14.508617, 1.5105, 19.965479], [17.934633, 1.5105, 24.778015], [5.685215, 0.0, 17.281642], [9.111231, 0.0, 22.094178], [12.537247, 0.0, 26.906714], [12.861291, 1.5105, 17.397628], [16.287307, 1.5105, 22.210164], [19.713323, 1.5105, 27.0227], [15.309917, 0.0, 17.669153], [18.735933, 0.0, 22.481689], [7.441397, 0.0, 27.294225], [8.126251, 1.5105, 17.58813], [11.552267, 1.5105, 22.400666], [14.978283, 1.5105, 27.213202], [10.465259, 0.0, 17.616171], [13.891275, 0.0, 22.428707], [17.317291, 0.0, 27.241243], [17.71322, 1.5105, 17.583804], [6.418684, 1.5105, 22.39634], [9.8447, 1.5105, 27.208876], [15.382181, 0.0, 13.855441], [4.087645, 0.0, 18.667977], [7.513661, 0.0, 23.480513], [7.997005, 1.5105, 13.838938], [11.423021, 1.5105, 18.651474], [14.849037, 1.5105, 23.46401], [8.742471, 0.0, 18.637583], [12.168487, 0.0, 23.450119], [15.594503, 0.0, 28.262655], [15.949108, 1.5105, 18.677717], [19.375124, 1.5105, 23.490253], [2.210925, 1.5105, 0.012534], [10.246789, 0.0, 15.755557], [13.672805, 0.0, 20.568093], [17.098821, 0.0, 25.380629], [17.740744, 1.5105, 15.735311], [6.446208, 1.5105, 20.547847], [9.872224, 1.5105, 25.360383], [13.700068, 0.0, 16.786676], [17.126084, 0.0, 21.599212], [5.831548, 0.0, 26.411748], [6.536826, 1.5105, 16.685414], [9.962842, 1.5105, 21.49795], [13.388858, 1.5105, 26.310486]]}, "structure_after_relaxing_A": {"symbols": ["O", "O", "O", "O", "O", "O", "O", "O", "O", "O", "O", "O", "O", "O", "O", "O", "O", "O", "O", "O", "O", "O", "O", "O", "O", "O", "O", "O", "O", "O", "O", "O", "O", "O", "O", "O", "In", "In", "In", "Al", "Al", "Al", "Al", "Al", "Al", "Al", "Al", "Al", "Al", "Al", "Al", "Ga", "Ga", "Ga", "Al", "Al", "Al", "Ga", "Ga", "Ga", "O", "O", "O", "O", "O", "O", "O", "O", "O", "O", "O", "O", "O", "O", "O", "O", "O", "O", "O", "O", "O", "O", "O", "O", "O", "O", "O", "O", "O", "O", "O", "O", "O", "O", "O", "O", "In", "In", "In", "Ga", "Ga", "Ga", "Ga", "Ga", "Ga", "Ga", "Ga", "Ga", "Ga", "Ga", "Ga", "Ga", "Ga", "Ga", "Ga", "Ga", "Ga", "Ga", "Ga", "Ga"], "cell": [[14.720552, 0.0, 0.0], [0.0, 3.021, 0.0], [5.869663, 0.0, 28.290255]], "positions": [[3.135323, 0.0, 1.091107], [6.509931, 0.0, 5.704963], [9.954909, 0.0, 10.325067], [10.785671, 1.5105, 0.923512], [14.206954, 1.5105, 5.541196], [2.923482, 1.5105, 10.161599], [13.081266, 0.0, 0.941737], [1.804435, 0.0, 5.564138], [5.240924, 0.0, 10.180015], [5.738829, 1.5105, 1.162572], [9.204565, 1.5105, 5.797098], [12.64983, 1.5105, 10.424671], [8.318764, 0.0, 1.204369], [11.825242, 0.0, 5.808391], [15.261857, 0.0, 10.422525], [0.687021, 1.5105, 1.26674], [4.161252, 1.5105, 5.872108], [7.60273, 1.5105, 10.505352], [10.116262, 0.0, 3.33058], [13.56239, 0.0, 7.956081], [16.977985, 0.0, 12.574033], [2.54629, 1.5105, 3.385137], [5.981009, 1.5105, 8.009601], [9.468904, 1.5105, 12.636586], [4.891918, 0.0, 3.726406], [8.320683, 0.0, 8.335598], [11.797822, 0.0, 12.952693], [12.604768, 1.5105, 3.640051], [16.044624, 1.5105, 8.258064], [4.715546, 1.5105, 12.911352], [14.888923, 0.0, 3.57668], [3.608283, 0.0, 8.187511], [6.976038, 0.0, 12.815746], [7.270605, 1.5105, 3.60189], [10.719424, 1.5105, 8.205009], [14.19667, 1.5105, 12.84398], [5.027754, 0.0, -0.05163], [8.42199, 0.0, 4.626523], [11.866943, 0.0, 9.248567], [18.304838, 1.5105, 28.243923], [1.139051, 1.5105, 4.582748], [4.574754, 1.5105, 9.20183], [13.266147, 0.0, 4.586368], [1.98432, 0.0, 9.200223], [5.35117, 0.0, 13.866378], [5.576496, 1.5105, 4.646944], [9.010036, 1.5105, 9.254047], [12.485785, 1.5105, 13.869722], [14.646933, 0.0, 1.777078], [3.389574, 0.0, 6.382686], [6.818509, 0.0, 11.006835], [7.432447, 1.5105, 1.75328], [10.917903, 1.5105, 6.351817], [14.365873, 1.5105, 10.989622], [3.334838, 0.0, 2.883864], [6.755093, 0.0, 7.496551], [10.233964, 0.0, 12.114104], [10.9966, 1.5105, 2.770813], [14.437121, 1.5105, 7.392116], [3.132889, 1.5105, 12.015652], [13.408042, 0.0, 14.928843], [16.895222, 0.0, 19.745588], [5.594742, 0.0, 24.558517], [6.256696, 1.5105, 14.84463], [9.69502, 1.5105, 19.656943], [13.121216, 1.5105, 24.466999], [8.612902, 0.0, 14.920308], [12.029851, 0.0, 19.733133], [15.455738, 0.0, 24.548176], [16.073702, 1.5105, 15.126021], [4.7511, 1.5105, 19.923604], [8.16834, 1.5105, 24.72524], [3.927488, 0.0, 15.097685], [7.282339, 0.0, 19.919602], [10.710376, 0.0, 24.733557], [11.11813, 1.5105, 15.140366], [14.508617, 1.5105, 19.965479], [17.92825, 1.5105, 24.761799], [5.694642, 0.0, 17.289581], [9.111231, 0.0, 22.094178], [12.556486, 0.0, 26.905847], [12.859256, 1.5105, 17.404238], [16.287307, 1.5105, 22.210164], [19.667492, 1.5105, 27.015871], [15.299568, 0.0, 17.663716], [18.735933, 0.0, 22.481689], [7.403799, 0.0, 27.299482], [8.129433, 1.5105, 17.588168], [11.552267, 1.5105, 22.400666], [15.016934, 1.5105, 27.184219], [10.46777, 0.0, 17.607835], [13.891275, 0.0, 22.428707], [17.382687, 0.0, 27.231109], [17.722829, 1.5105, 17.569898], [6.418684, 1.5105, 22.39634], [9.8029, 1.5105, 27.183975], [15.3363, 0.0, 13.912003], [4.087645, 0.0, 18.667977], [7.505844, 0.0, 23.474744], [7.984084, 1.5105, 13.847847], [11.423021, 1.5105, 18.651474], [14.850675, 1.5105, 23.462331], [8.744109, 0.0, 18.634001], [12.168487, 0.0, 23.450119], [15.662488, 0.0, 28.217278], [15.946113, 1.5105, 18.66758], [19.375124, 1.5105, 23.490253], [2.175624, 1.5105, 0.018265], [10.27237, 0.0, 15.741617], [13.672805, 0.0, 20.568093], [17.105127, 0.0, 25.376099], [17.78793, 1.5105, 15.715148], [6.446208, 1.5105, 20.547847], [9.861204, 1.5105, 25.33695], [13.683632, 0.0, 16.781486], [17.126084, 0.0, 21.599212], [5.793691, 0.0, 26.414593], [6.540323, 1.5105, 16.688294], [9.962842, 1.5105, 21.49795], [13.407427, 1.5105, 26.304817]]}}, "run_times": ["r²SCAN relaxation of a strained layer in the DFT code, 2 runs (20 atoms): 30 to 58 s each on 16 vCPUs (AMD EPYC).", "r²SCAN bands and permittivity of a strained layer in the DFT code, 2 runs (20 atoms): 69 to 73 s each on 16 vCPUs (AMD EPYC, Intel Xeon).", "r²SCAN, HSE06, dielectric-dependent hybrid and spin–orbit levels of a strained layer in the DFT code, 2 runs (20 atoms): 43 to 45 s each on 16 vCPUs (AMD EPYC, Intel Xeon).", "r²SCAN relaxation of the superlattice (120 atoms): 75 s on 16 vCPUs (AMD EPYC)."]}